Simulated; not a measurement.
{"formula": "YMnRuSi2", "space_group": "I-4m2", "property": "Mössbauer parameters", "of": {"nucleus": "99Ru"}, "method": {"name": "r²SCAN", "program": "dft", "known_error": "In our tests its isomer shifts missed 11 measured ones by 0.06 mm/s on average, of a range of 1.9."}, "notes": ["The parameters are for atoms at rest. Velocities are for the γ ray of 89.4 keV. The coupling is eQVzz, for the excited level's tabulated quadrupole moment Q of +231 mb (Stone, IAEA, INDC(NDS)-0833, 2021).", "The hyperfine field rests on the calculated magnetic order, leaves out its orbital and dipolar parts, which can be as large, and isn't given as a value. In our tests on two oxides, with parallel spins, it was 0.9 and 2.9 times the measured one.", "The isomer shift is against Ru metal, from the density at the nucleus by a straight line that is fitted to the measured shifts of 11 sites. Four of those are complex ions, which we calculated in salts of our own choice. We haven't compared this nucleus's calculated couplings with measured ones.", "The gradients are those of the magnetic state, whose order, uneven filling of the orbitals or slight distortion can give a site a gradient or an asymmetry that the structure's symmetry forbids.", "The remaining notes are on the crystal's structure and ground state.", "r²SCAN can give a metal moments that are too large, or that the real one lacks, and can choose the wrong order."], "structure": {"cell": {"a": 3.979, "c": 10.292}, "sites": [["Y", "2a", 0, 0, 0], ["Mn", "2c", 0, 0.5, 0.25], ["Ru", "2d", 0, 0.5, 0.75], ["Si", "4e", 0, 0, 0.3806]], "relaxed_in": "r²SCAN", "starting_structure": "a calculated one from the Open Quantum Materials Database"}, "values": {"sites": {"Ru": {"isomer_shift_mm_per_s": -0.25, "quadrupole_coupling_mm_per_s": 0.12, "Vzz_1e21_V_per_m2": 1.51, "asymmetry": 0, "Vzz_axis": "along c", "contact_hyperfine_field_T": null}}}, "ground_state": {"method": "r²SCAN", "program": "dft", "energy_above_hull_meV_per_atom": 0, "magnetic_order": "ferromagnetic"}, "notes_on_the_results": {"notes": ["At Ru the calculation gives a contact hyperfine field of −19.2 T, counted as positive along the crystal's net spin moment.", "By Löwdin's projections, Ru's d orbitals hold 7.53 electrons, and dxy + dx²−y² − (dxz + dyz)/2 − dz² is −0.05, with z along the axis of Vzz. These counts move charge from anions to cations, so they compare only between sites with like neighbours, and to about 0.03 electron. A positive imbalance makes Vzz more positive, but uneven p orbitals, which aren't counted, often outweigh it."]}, "run_times": {"this_property": ["r²SCAN single point with electric field gradients (5 atoms, 5,400 k-points, spin-polarised): 44 s on 16 vCPUs (AMD EPYC).", "r²SCAN single point with electric field gradients (5 atoms, 2,304 k-points, spin-polarised): 65 s on 4 vCPUs (AMD EPYC).", "r²SCAN single point (5 atoms, 1,125 k-points, spin-polarised): 42 s on 4 vCPUs (AMD EPYC).", "Together these used 19 vCPU-minutes."]}}